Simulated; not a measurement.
{"formula": "HoVB4", "space_group": "Pbam", "property": "relaxed structure and formation energy", "method": {"name": "r²SCAN", "program": "our DFT code", "known_error": "On compounds of trivalent lanthanides with 4f in the core in our tests, it missed measured volumes by 1.5% and five formation enthalpies by 0.1 eV per atom on average. Its competing phases and elements may have used one too. Put on one zero, their energies agreed within 0.13 meV per atom in nine of ten, but about one magnetic run in fifty ended in another state."}, "notes": ["A learned potential took the relaxation's first steps, and DFT finished it. No distortion of lower symmetry was looked for, except any that an order of spins or orbitals brings, so the crystal may be unstable against one.", "The hull is built from a list of measured and predicted phases of these elements, in the same method. Most of those were relaxed by a learned potential and then loosely by DFT, which in a few left the potential's cell as it was.", "The states at the Fermi level are averaged over about 0.1 eV.", "A label such as B1 counts that element's sites, in the structure's order.", "Our list of phases has no other structure of this formula, so none was compared.", "Ho is calculated as trivalent, with its 4f electrons held in the core, so their moment and levels are left out. Its PAW file is pslibrary's, regenerated with an added f projector that was set by agreement with VASP.", "Holding 4f in the core leaves false steps in formation energy from one lanthanide to the next. The energy above the hull mostly cancels these steps. A frozen 4f shell overstates the lanthanides' contraction. In our r²SCAN tests against measured cells, insulators' volumes were typically 2% too large with Pr or Nd and 1 to 2% too small with Dy to Tm, against 0.5% too large with Y, La or Lu."], "structure": {"cell": {"a": 5.984, "b": 11.581, "c": 3.42}, "sites": [["Ho", "4g", 0.1241, 0.1515, 0], ["V", "4g", 0.1271, 0.4171, 0], ["B", "4h", 0.0233, 0.6922, 0.5], ["B", "4h", 0.1149, 0.5475, 0.5], ["B", "4h", 0.1357, 0.9676, 0.5], ["B", "4h", 0.2138, 0.8144, 0.5]], "relaxed_in": "r²SCAN", "before_relaxation": {"source": "a calculated one from the Materials Project", "space_group": "Pbam", "cell": {"a": 5.987, "b": 11.589, "c": 3.422}, "sites": [["Ho", "4g", 0.1243, 0.1515, 0], ["V", "4g", 0.1274, 0.4169, 0], ["B", "4h", 0.0231, 0.6923, 0.5], ["B", "4h", 0.115, 0.5476, 0.5], ["B", "4h", 0.1358, 0.9676, 0.5], ["B", "4h", 0.2134, 0.8144, 0.5]]}}, "values": {"formation_energy_eV_per_atom": -0.798, "energy_above_hull_meV_per_atom": 0, "band_gap_eV": 0.0, "states_at_fermi_level_per_eV_per_atom": 0.17, "unenhanced_sommerfeld_coefficient_mJ_per_K2_per_mol_of_atoms": 0.39, "density_g_per_cm3": 7.26, "volume_Å3_per_atom": 9.88, "magnetic_order_without_4f_moments": "none", "dimensions_of_bonding": 3, "is_polar": false, "nearest_neighbours_Å": {"B–B": 1.76, "V–B": 2.28, "Ho–B": 2.61}, "neighbours": {"Ho": "14 B at 2.61 to 2.76 Å, 4 V (2 at 3.08, 1 at 3.10 and 1 at 3.11 Å) and 2 Ho at 3.42 Å", "V": "10 B at 2.28 to 2.31 Å, 1 V at 2.45 Å and 4 Ho (2 at 3.08, 1 at 3.10 and 1 at 3.11 Å)", "B1": "3 B (1 at 1.76, 1 at 1.82 and 1 at 1.85 Å), 2 V at 2.31 Å and 4 Ho (2 at 2.64 and 2 at 2.76 Å)", "B2": "3 B at 1.76 Å, 4 V at 2.28 Å and 2 Ho at 2.61 Å", "B3": "3 B (1 at 1.76, 1 at 1.79 and 1 at 1.83 Å), 2 V at 2.30 Å and 4 Ho (2 at 2.69 and 2 at 2.73 Å)", "B4": "3 B (1 at 1.82, 1 at 1.83 and 1 at 1.85 Å), 2 V at 2.29 Å and 4 Ho (2 at 2.68 and 2 at 2.72 Å)"}, "lowest_mixture_of_other_formulas": [{"formula": "Ho2B5", "space_group": "P2_1/c", "share_of_atoms": 0.518, "formation_energy_eV_per_atom": -0.688, "structure_is_by_analogy": true}, {"formula": "V3B4", "space_group": "P-4m2", "share_of_atoms": 0.389, "formation_energy_eV_per_atom": -0.882, "structure_is_from": "our own calculations"}, {"formula": "HoB4", "space_group": "P4/mbm", "share_of_atoms": 0.093, "formation_energy_eV_per_atom": -0.671, "structure_is_from": "the Materials Project"}], "energy_above_that_mixture_meV_per_atom": -36}, "notes_on_the_results": {"notes": ["The formation energy is relative to hcp Ho (taken without spin, though weak 5d moments would lower it by about 20 meV per atom), bcc V and α-rhombohedral B.", "The relaxed crystal is itself among the listed phases, one from the Materials Project, and the Materials Project or the COD lists a sample in its space group.", "No lower state came from starting with parallel or opposed spins.", "It has no gap, as the valence and conduction bands overlap, by at least 0.31 eV."]}, "run_times": {"relaxation_and_ground_state": ["The learned potential PET-OMat, first guess at the structure, which DFT may not use (24 atoms): 11 s on 4 vCPUs (AMD EPYC).", "Our DFT code, r²SCAN single point, 3 runs (24 atoms): from 15 s (150 k-points, light settings) to 20 s (48 k-points, spin-polarised) on 4 vCPUs (AMD EPYC), summing to 52 s.", "Our DFT code, r²SCAN single point, 9 runs: from 11 s (24 atoms, 150 k-points, spin-polarised, light settings) to 28 s (48 atoms, 72 k-points, spin-polarised, light settings) on 16 vCPUs (AMD EPYC), summing to 2.4 min.", "Our DFT code, r²SCAN relaxation (24 atoms, 180 k-points, 5 steps): 16 s on 16 vCPUs (AMD EPYC).", "Our DFT code, r²SCAN single point with band energies, 4 runs (24 atoms, 210 k-points): from 11 s (bands at 46 k-points) to 23 s (bands at 574 k-points) on 16 vCPUs (AMD EPYC), summing to 62 s.", "Together these used 63 vCPU-minutes."]}}